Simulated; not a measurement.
{"formula": "Sr2TaWO6", "space_group": "Fm-3m", "property": "magnetic ground state among collinear orders", "method": {"name": "r²SCAN+U (U = 3 eV on W)", "program": "dft", "known_error": "On oxides and halides with a U in our tests, it told rightly whether a magnet has a net moment or is an antiferromagnet in 158 of 184, missed measured ordered moments by 0.3 μB on average, and gave an order to 10 of 11 that really have none. Its competing phases and elements may have used any of our builds. Put on one zero, their energies agreed within 0.13 meV per atom in nine of ten, but about one magnetic run in fifty ended in another state."}, "notes": ["The moments are spins alone, and a site's is that within a sphere whose radius is about 0.4 of its atom's shortest bond. That holds only a third to three quarters of a 4d or 5d ion's spin.", "The values with spin–orbit coupling rest on a further run, with no atom moved and the spins started along c. All the others leave it out.", "The gap in r²SCAN+U may be too narrow, but a U on Mo or W can also open a gap in a crystal that is really a metal.", "The magnetic orders were compared without spin–orbit coupling, which is strong on W, and can change which is lowest."], "caution": "Some of these results are doubtful; see the notes after them.", "structure": {"cell": {"a": 8.1}, "sites": [["Sr", "8c", 0.25, 0.25, 0.25], ["W", "4a", 0, 0, 0], ["Ta", "4b", 0.5, 0.5, 0.5], ["O", "24e", 0.2564, 0, 0]], "relaxed_in": "r²SCAN+U (U = 3 eV on W)", "starting_structure": "a guess, made by putting other elements into a known structure and scaling its cell"}, "values": {"magnetic_order": "antiferromagnetic", "kind_of_order_is_decided_in_this_method": true, "net_moment_μB_per_formula_unit": 0.0, "site_moments_μB": {"W": [1.32, -1.32]}, "with_spin_orbit": {"sizes_of_spin_moments_μB": {"W": 1.29}}, "without_it_on_the_same_k_points": {"sizes_of_spin_moments_μB": {"W": 1.32}}, "list_of_orders": [{"order": "the ground state's order (spins opposed in 2/3 of the W–W pairs at 5.74 Å)", "energy_meV_per_magnetic_atom": -110}, {"order": "spins opposed in 7/12 of the W–W pairs at 5.74 Å", "energy_meV_per_magnetic_atom": -100}, {"order": "spins opposed in half of the W–W pairs at 5.74 Å", "energy_meV_per_magnetic_atom": -88}, {"order": "parallel spins", "energy_meV_per_magnetic_atom": 0}]}, "ground_state": {"method": "r²SCAN+U", "program": "dft", "energy_above_hull_meV_per_atom": 74}, "notes_on_the_results": {"notes": ["By their coarse meshes of k-points, the list's energies can be several meV off.", "The lowest calculated mixture of competing phases rests on the fitted energy of W, with which that metal's compounds are usually off by 0.1 eV for each of its atoms, and seldom by over 0.3. Alloys and other metal-rich compounds of W are left out in r²SCAN+U, and one of them might lower the mixture.", "Spins are opposed in 2/3 of the W–W pairs at 5.73 Å and in none at 8.10 Å. The spins form alternating (100) layers, 4.0 Å apart.", "This is the lowest state found from five collinear starts. The list's distances and energies, per W, are from rougher runs with fewer k-points, on the structure relaxed from parallel spins. With the two compared states relaxed and with the full k-points, this state lies 114 meV per W below parallel spins. The list leaves out the state without moments, which lies at +1753."]}}